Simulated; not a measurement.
{"formula": "K2S2", "space_group": "P6_3/mmc", "property": "orbital make-up of the electronic states", "method": {"name": "r²SCAN+rVV10, with Löwdin's projections of the states", "program": "our DFT code", "known_error": "In our tests on 61 crystals, our DFT code and VASP agreed within 0.05 eV on a centre and 1 point on a share nine times in ten, but another choice of orbitals often changes a share by 10 to 60% of itself, and typically moves a centre by 0.1 eV, or by 0.3 for an early metal's d and 0.7 for a metal's p."}, "notes": ["Our DFT code projects the states on free atoms' orbitals, made orthogonal by Löwdin's method, and our own script averages over energy, so counts and shares are approximate.", "A shell's centre is the mean energy of the middle 80% of its filled states, over all its element's atoms, and its marks are the means around their 10% and 90% points. Its count includes its share of the bonds, so a formally empty shell has one too.", "Energies are from the valence-band top, and states are counted down to −17 eV. A shell may have gaps between its marks, so its centre is a mean and needn't be a level. Weight in a distant band can pull a mark far out, and the centre too.", "The shares of the highest filled and the lowest empty state are means over any states that are degenerate with them. Those within 0.3 eV can differ, since a flatter band nearby can outweigh that state.", "The remaining notes are on the crystal's structure and ground state.", "The gap in r²SCAN+rVV10 is typically 20 to 30% too narrow, by our tests."], "caution": "Some of these results are doubtful; see the notes after them.", "structure": {"cell": {"a": 5.039, "c": 10.597}, "sites": [["K", "2a", 0, 0, 0], ["K", "2c", "1/3", "2/3", 0.25], ["S", "4f", "1/3", "2/3", 0.6488]], "relaxed_in": "r²SCAN+rVV10", "starting_structure": "a calculated one from the Alexandria database"}, "values": {"filled_shells": {"K 3p": {"electrons_per_atom": 6.0, "centre_eV": -13.56, "lower_mark_eV": -13.8, "upper_mark_eV": -13.2}, "S 3p": {"electrons_per_atom": 4.8, "centre_eV": -2.14, "lower_mark_eV": -4.9, "upper_mark_eV": -0.3}}, "shares_within_0.3_eV_of_the_valence_band_top_percent": {"S 3p": 96, "the rest": 4}, "shares_within_0.3_eV_of_the_conduction_band_bottom_percent": {"S 3p": 56, "the rest": 44}, "shares_of_the_highest_filled_state_percent": {"S 3p": 98, "the rest": 2}, "shares_of_the_lowest_empty_state_percent": {"S 3p": 52, "the rest": 48}}, "ground_state": {"method": "r²SCAN+rVV10", "program": "our DFT code", "energy_above_hull_meV_per_atom": 8, "magnetic_order": "none"}, "notes_on_the_results": {"notes": ["The highest energy at which K 3p holds most of the states is −12.87 eV, and the next band begins 2.50 eV above that.", "The rest of the states lies in shells that aren't named, such as most elements' outer s, or in no orbital, as between the atoms. At the conduction-band bottom it is so large that the named shells are a poor description. Most metals' empty p shells aren't projected on, so their neighbours' counts and shares take in part of that weight.", "The remaining notes are on the crystal's structure and ground state.", "The crystal lies 8 meV per atom above another structure of this formula, one from the Materials Project in space group P-62m."]}, "run_times": {"this_property": ["Our DFT code, r²SCAN+rVV10 single point with density of states (8 atoms, 108 k-points, 1,014-point k-mesh for the density of states): 9 s on 16 vCPUs (Intel Xeon)."]}}